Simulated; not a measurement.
{"formula": "Ca3Ga2Ge3", "space_group": "Cmcm", "property": "electric field gradients and quadrupole couplings", "method": {"name": "r²SCAN", "program": "dft", "known_error": "In our tests on 74 crystals, 83 quadrupole couplings of various elements lay typically 10% from the measured ones, and within 25% four times in five, though small ones can be far off."}, "notes": ["The gradients are for atoms at rest. Vzz is the tensor's principal value of largest size. A coupling is the size of eQVzz/h, for the isotope's tabulated quadrupole moment Q (Stone, IAEA, INDC(NDS)-0833, 2021). A site's number counts its element's sites in the structure's order."], "caution": "Some of these results are doubtful; see the notes after them.", "structure": {"cell": {"a": 4.281, "b": 11.442, "c": 15.041}, "sites": [["Ca", "4c", 0, 0.0466, 0.25], ["Ca", "8f", 0, 0.3436, 0.1081], ["Ga", "8f", 0, 0.3801, 0.6258], ["Ge", "4c", 0, 0.7721, 0.25], ["Ge", "8f", 0, 0.096, 0.0373]], "relaxed_in": "r²SCAN", "starting_structure": "a calculated one from the Alexandria database"}, "values": {"sites": {"Ca1": {"Vzz_1e21_V_per_m2": -1.09, "asymmetry": 0.43, "isotope": "43Ca", "quadrupole_coupling_size_MHz": 1.08, "highest_NQR_line_MHz": 0.226}, "Ca2": {"Vzz_1e21_V_per_m2": -0.55, "asymmetry": 0.09, "isotope": "43Ca", "quadrupole_coupling_size_MHz": 0.541, "highest_NQR_line_MHz": 0.116}, "Ga": {"Vzz_1e21_V_per_m2": 2.43, "asymmetry": 0.92, "Vzz_axis": "at 59° to its shortest bond (to Ge)", "isotope": "69Ga", "quadrupole_coupling_size_MHz": 10.1, "highest_NQR_line_MHz": 5.69}, "Ge1": {"Vzz_1e21_V_per_m2": -7.77, "asymmetry": 0.48, "isotope": "73Ge", "quadrupole_coupling_size_MHz": 36.8, "highest_NQR_line_MHz": 6.02}, "Ge2": {"Vzz_1e21_V_per_m2": -2.15, "asymmetry": 0.87, "isotope": "73Ge", "quadrupole_coupling_size_MHz": 10.2, "highest_NQR_line_MHz": 1.59}}}, "ground_state": {"method": "r²SCAN", "program": "dft", "energy_above_hull_meV_per_atom": 87, "magnetic_order": "none"}, "notes_on_the_results": {"notes": ["By Löwdin's projections, Ga's p orbital along the axis of Vzz holds 0.74 electrons, and the two across it 0.79 each on average. These counts move charge from anions to cations, so they compare only between sites with like neighbours, and to about 0.03 electron. In our tests an imbalance of under 0.2 electron followed the gradient poorly.", "At Ca1, Ca2, Ge1 and Ge2, a coarser mesh of k-points may change the gradient by up to a quarter, or by 0.04 × 10²¹ V/m² where it is small.", "Where the asymmetry is near 1, Vzz's sign and axis say little."]}, "run_times": {"this_property": ["r²SCAN single point with electric field gradients, 2 runs (16 atoms): 16 s (288 k-points) and 21 s (480 k-points) on 16 vCPUs (Intel Xeon).", "r²SCAN single point (16 atoms, 288 k-points): 31 s on 16 vCPUs (Intel Xeon).", "Together these used 18 vCPU-minutes."]}}